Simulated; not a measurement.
{"formula": "SiC", "space_group": "P6_3mc", "property": "a dopant's or impurity's charge states, levels and formation energy", "of": {"defect": "As on C's site", "site": ["C", "2b", "1/3", "2/3", 0.4381]}, "series": ["Guests on C's site in SiC (P6_3mc)", "As on C's site in different crystals"], "results": {"r²SCAN": {"method": {"name": "r²SCAN supercell at one k-point, searched from several starting structures in PBEsol, corrected for its size, and set against HSE06's band edges, with the energies of the states that are stable or nearly so from a larger supercell of 184 atoms", "program": "VASP 6.6.1 for the supercells and the alignment of the band edges, and our DFT code for the host's permittivities, gap in HSE06 and competing phases, with our own scripts for the search, the relaxations and the size correction", "known_error": "As it's run here, 16 levels of single donors were 0.12 eV from measured ones on average, or 39% of their mean depth. It gave no value for 4 more, which may be the harder ones. The tests of the method as it's run here weren't blind: the calculation, and our rules for which values count, were refined after results on those cases had been seen, though nothing was fitted to them. With earlier builds and no larger supercell, a blind test missed our pass mark on 20 donors, whose depths were 0.15 eV from measured ones on average (75% of the mean depth). Formation energies were checked only for 8 interstitial 3d metals in Si, and were 0.43 eV (16%) from measured ones on average, and mostly too low.", "formation_energies": "They are VASP's, all lowered by 0.04 eV, which is our DFT code's difference from it on single points at a charge of +1, each with its own elements. That is because VASP's PAW files here are lighter."}, "values": {"host_band_gap_in_HSE06_eV": 3.14, "stable_charges": [1, 0], "further_charges_may_be_stable": true, "transition_levels": [{"charges": "+1/0", "rests_on": "a hydrogen-like model with r²SCAN's band mass", "above_valence_band_eV": 3.09, "below_conduction_band_eV": 0.05, "kind": "shallow donor"}], "formation_energy_with_fermi_level_at_valence_band_top_eV": {"+1": 1.25, "0": 4.34}, "formation_energy_with_fermi_level_in_mid_gap_eV": 2.82, "growth_for_these_energies": {"favours_the_defect": "most", "chemical_potentials_from_elements_at_0_K_eV": {"As": -0.09, "C": -0.43}, "in_equilibrium_with": ["solid SiAs (structure by analogy)"]}}, "bader_charges": {"method": "Bader's partition of r²SCAN's density in our DFT code, on VASP's structures and spins, in units of e. They are usually much smaller than formal charges.", "by_the_cell's_charge": {"+1": {"guest": -2.04, "atom_that_it_replaces": -2.89, "nearest_neighbours": [{"element": "Si", "count": 4, "mean_charge": 2.83, "in_the_perfect_crystal": 2.89}]}}}, "second_code": {"method": "Our DFT code repeated the stable states in r²SCAN as single points on VASP's structures and spins, with its own PAW files and its own energies of the elements. It then searched each for a lower electronic state, with the spin free and the atoms held. The structures, the band edges, any change in a larger supercell and any hydrogen-like estimate are taken from the first calculation, so those aren't checked.", "formation_energy_from_the_elements_in_mid_gap": {"VASP_eV": 3.21, "dft_eV": 3.17, "difference_as_percent": -1.2}, "search_by_charge": {"+1": "It found no state more than 0.05 eV lower."}}}, "HSE06": {"method": {"name": "HSE06 supercell at one k-point, with the atoms relaxed from where r²SCAN left them after a search in PBEsol, and corrected for its size, with r²SCAN's changes of energy in a larger supercell of 184 atoms", "program": "Our DFT code, after the semilocal runs in VASP 6.6.1, with our own scripts for the search, the relaxations and the size correction", "known_error": "As it's run here, 19 levels of single donors were 0.10 eV from measured ones on average, or 32% of their mean depth. It gave no value for 1 more, which may be the harder ones. The tests of the method as it's run here weren't blind: the calculation, and our rules for which values count, were refined after results on those cases had been seen, though nothing was fitted to them. With an earlier build of VASP, no larger supercell and the atoms held, a blind test missed our pass mark on 20 donors, whose depths were 0.13 eV from measured ones on average (59% of the mean depth)."}, "values": {"host_band_gap_eV": 3.14, "stable_charges": [1, 0], "further_charges_may_be_stable": true, "transition_levels": [{"charges": "+1/0", "above_valence_band_eV": 2.96, "below_conduction_band_eV": 0.18, "doubt": "One of its states may have a widely spread carrier, so it is less sure"}]}}, "DD-RSH-CAM": {"method": {"name": "DD-RSH-CAM supercell at one k-point, with the atoms relaxed from where r²SCAN left them after a search in PBEsol, and corrected for its size, with r²SCAN's changes of energy in a larger supercell of 184 atoms", "program": "Our DFT code, after the semilocal runs in VASP 6.6.1, with our own scripts for the search, the relaxations and the size correction", "known_error": "As it's run here, 20 levels of single donors were 0.15 eV from measured ones on average, or 50% of their mean depth, and mostly too deep. The tests of the method as it's run here weren't blind: the calculation, and our rules for which values count, were refined after results on those cases had been seen, though nothing was fitted to them. With an earlier build of VASP, no larger supercell and the atoms held, a blind test missed our pass mark on 17 donors, whose depths were 0.19 eV from measured ones on average (79% of the mean depth)."}, "values": {"stable_charges": null, "transition_levels": null}}}, "agreement": "The functionals r²SCAN and HSE06 agree that this defect can turn positive (a donor level), and that it is stable at a charge of +1 and 0. A level counts here however deep it is, and needn't dope the crystal. Further charges may be stable in each. The defect has no settled list of charges in DD-RSH-CAM. The one level that can be compared is (+1/0): r²SCAN and HSE06 put it 98% and 94% of the way up their gaps, and differ by 4% of the gap. In r²SCAN it is taken as shallow, with a hydrogen-like model's depth. Levels that aren't settled in DD-RSH-CAM are left out of this comparison, and may differ more. These results aren't independent: the hybrids start from r²SCAN's structures and spins, or from each other's, and try no other charge, and r²SCAN takes HSE06's band edges.", "formation_energy_from_the_elements_in_mid_gap": {"about": "The guest comes from its element at 0 K, and any atom that it replaces returns to its own, so no compound limits their chemical potentials. The Fermi level is in the middle of HSE06's gap, and each method has its own lowest charge there. The elements have r²SCAN's structures and magnetic orders in each method, but for weak moments and moves worth under 0.05 eV, and any change that r²SCAN found in a larger supercell is added in each. Unless it's noted otherwise, the r²SCAN and rev-vdW-DF2 values are VASP's, shifted by our DFT code's difference from it on single points in r²SCAN. The HSE06 value comes from the same code and supercells as its levels, with no dispersion forces. The rev-vdW-DF2 value comes from single points in VASP on r²SCAN's structures and spins, at each charge within 0.5 eV of the lowest in r²SCAN. HSE06's and rev-vdW-DF2's formation energies haven't been checked against measurements.", "r²SCAN": {"program": "VASP, shifted towards our DFT code", "charge": 1, "energy_eV": 3.17}, "HSE06": {"program": "our DFT code", "charge": 1, "energy_eV": 3.08, "by_charge_with_fermi_level_at_valence_band_top_eV": {"+1": 1.51, "0": 4.48}}, "rev-vdW-DF2": {"program": "VASP, shifted towards our DFT code", "charge": 1, "energy_eV": 3.34}, "agreement": {"on_the_sign": "they agree", "spread_eV": 0.26, "spread_as_percent_of_the_mean_size": 8}}, "explaining_quantities": {"about": "These are for the first supercell, and the charges that came out stable, except those whose energy is only an estimate. Each functional relaxes from the last one's structure, and stops once it's predicted to gain under 8 meV more (16 in r²SCAN, after its first step), so distances may be a few hundredths of an Å off its own minimum, or still the last one's. One k-point can split bonds that should be equal, by as much as 6% for a soft centre in a narrow gap, and so a splitting of that size doesn't show a real distortion. A guest's move off its site may be false too. Orbitals are Kohn–Sham ones at the supercell's one k-point, which misses the band edges, and count from that functional's own valence-band top with no correction for the cell's charge, so they aren't transition levels. The nearest atoms needn't all be bonded.", "host_band_edges_on_r²SCAN's_structure_with_the_mean_potentials_aligned": {"r²SCAN": {"valence_band_top_eV": 0.0, "conduction_band_bottom_eV": 2.61}, "HSE06": {"valence_band_top_eV": -0.48, "conduction_band_bottom_eV": 2.66}}, "host_static_permittivity_in_r²SCAN_principal_values": [9.8, 9.8, 10.4], "r²SCAN": {"moments_and_shares": "within VASP's atomic spheres", "nearest_atoms_of_the_replaced_atom_Å": {"Si": [1.88, 1.88, 1.88, 1.89]}, "by_charge": {"+1": {"nearest_atoms_Å": {"Si": [2.18, 2.18, 2.18, 2.19]}, "guest_off_its_site_Å": 0.0, "largest_move_of_a_host_atom_Å": 0.3, "the_cell's_moment_μB": 0, "highest_filled_orbital": {"eV": -0.16, "percent_on_the_guest": 4}, "lowest_empty_orbital": {"eV": 2.79, "percent_on_the_guest": 4}}}}, "HSE06": {"moments_and_shares": "Hirshfeld's and Voronoi's, in our DFT code", "nearest_atoms_of_the_replaced_atom_Å": {"Si": [1.88, 1.88, 1.88, 1.89]}, "by_charge": {"+1": {"nearest_atoms_Å": {"Si": [2.19, 2.19, 2.19, 2.21]}, "guest_off_its_site_Å": 0.01, "largest_move_of_a_host_atom_Å": 0.32, "the_cell's_moment_μB": 0, "highest_filled_orbital": {"eV": -0.16, "percent_on_the_guest": 4}, "lowest_empty_orbital": {"eV": 3.31, "percent_on_the_guest": 2}}, "0": {"nearest_atoms_Å": {"Si": [2.2, 2.2, 2.2, 2.2]}, "guest_off_its_site_Å": 0.02, "largest_move_of_a_host_atom_Å": 0.33, "the_cell's_moment_μB": 1, "moment_on_the_guest_μB": 0.02, "highest_filled_orbital": {"eV": 2.91, "percent_on_the_guest": 2}, "lowest_empty_orbital": {"eV": 3.39, "percent_on_the_guest": 2}}}}, "DD-RSH-CAM": {"moments_and_shares": "Hirshfeld's and Voronoi's, in our DFT code", "nearest_atoms_of_the_replaced_atom_Å": {"Si": [1.88, 1.88, 1.88, 1.89]}, "by_charge": {"+1": {"is_settled": false, "nearest_atoms_Å": {"Si": [2.2, 2.19, 2.2, 2.21]}, "guest_off_its_site_Å": 0.01, "largest_move_of_a_host_atom_Å": 0.32, "the_cell's_moment_μB": 0, "highest_filled_orbital": {"eV": -0.16, "percent_on_the_guest": 4}, "lowest_empty_orbital": {"eV": 3.52, "percent_on_the_guest": 2}}, "0": {"is_settled": false, "nearest_atoms_Å": {"Si": [2.2, 2.2, 2.21, 2.21]}, "guest_off_its_site_Å": 0.02, "largest_move_of_a_host_atom_Å": 0.33, "the_cell's_moment_μB": 1, "moment_on_the_guest_μB": 0.02, "highest_filled_orbital": {"eV": 2.83, "percent_on_the_guest": 2}, "lowest_empty_orbital": {"eV": 3.6, "percent_on_the_guest": 2}}}}}, "structure": {"host": {"relaxed_in": "r²SCAN", "relaxed_by": "our DFT code", "cell": {"a": 3.078, "c": 10.077}, "sites": [["Si", "2a", 0, 0, 0], ["Si", "2b", "1/3", "2/3", 0.2501], ["C", "2a", 0, 0, 0.1874], ["C", "2b", "1/3", "2/3", 0.4381]], "starting_structure": "a calculated one from the Alexandria database"}, "defect_in_r²SCAN": {"supercell_vectors_Å": [[0.0, 0.0, 10.077], [9.233, 5.331, 0.0], [0.0, 10.662, 0.0]], "the_16_nearest_atoms_from_the_guest_by_charge_Å": {"+1": [["Si", 0.0, -2.05, 0.73], ["Si", -1.78, 1.03, 0.73], ["Si", 1.78, 1.03, 0.73], ["Si", 0.0, 0.0, -2.19], ["C", 1.58, 2.71, 0.0], ["C", -3.14, 0.01, 0.0], ["C", 3.14, 0.01, 0.0], ["C", -1.58, 2.72, 0.0], ["C", -1.56, -2.72, 0.0], ["C", 1.56, -2.72, 0.0], ["C", 0.0, -1.82, 2.57], ["C", 1.58, 0.91, 2.57], ["C", -1.57, 0.91, 2.57], ["C", -1.57, 0.91, -2.58], ["C", 0.0, -1.81, -2.58], ["C", 1.57, 0.91, -2.58]]}}}, "notes": {"on all the methods": ["Charges from +1 to −1 were calculated, in a supercell of 96 atoms whose images lie 10.1 Å apart. There, at one mean-value k-point, away from Γ, VASP relaxed 26 defect structures with PBEsol, and then, with r²SCAN, the best at each charge that the defect held. A relaxation stops, often at its first step in the second functional, once it is predicted to gain under 4 meV more in the first or 8 meV in the second (16 after its first step), and that gain is counted. One that runs out of steps may have up to 50 meV left. The size correction (after Kumagai and Oba) uses a static permittivity of 9.8 to 10.4 by axis. Of the structures in PBEsol, 4 began from random distortions on the reported site, at a charge of +1. Where PBEsol left other forms near the best there, the lowest few were relaxed in r²SCAN too. That stage found no clearly lower state that is counted. Each of two sites of C had its own search through the charges. The numbers here are for the site C2, on which the defect costs least in r²SCAN, to within 0.05 eV, at a charge of +1.", "An element's sites are numbered in the order in which the structure lists them.", "Every value leaves out spin–orbit coupling, which in r²SCAN hardly changes the host's gap.", "The host was relaxed with its symmetry kept. On a coarser k-mesh that both codes took, VASP's gap with the supercell's PAW files differs from our DFT code's in HSE06 by +0.004 eV (+0.1%), and in DD-RSH-CAM by +0.027 eV (+0.8%).", "DD-RSH-CAM's share of exact exchange comes from the electronic permittivity in r²SCAN, and wasn't made self-consistent. Fitted to the screening in the random-phase approximation on r²SCAN's bands, its inverse range is 1.45 Å⁻¹.", "The search can still miss a lower structure. In 91 settled defects of a random sample, twelve further random starting structures at each charge that they held lowered the least energy at some Fermi level by over 0.1 eV in 11, in r²SCAN's first supercell. The median of those falls was 0.4 eV (17% of the gap), and the largest 1.9 eV. Counting unstable charges too, 27 of 424 states fell by over 0.1 eV. This record's values include no such further random structures.", "To scale any error here, 0.1 eV is 3.2% of this crystal's gap in HSE06. The tests and other runs of ours that the methods' notes cite mostly used earlier builds of the programs."], "on r²SCAN": ["Aligned by the mean electrostatic potential, HSE06's valence-band top lies 0.48 eV below r²SCAN's, and its conduction-band bottom 0.05 eV above r²SCAN's, whose gap is 2.61 eV with the supercell's settings. Unless it is said below, a deep level stays put while those edges move, so its depth changes by that edge's shift.", "With r²SCAN, VASP also relaxed the states that are stable or nearly so in a larger supercell, of 184 atoms whose images lie 13.0 Å apart, and corrected them likewise. That changed their energies by −0.04 eV at +1. The results include those changes, while the structures are the first cell's. Any other charge takes the change of the nearest one that was repeated. Counting from the valence-band top, the first cell alone gave (+1/0) shallow, about 0.048 eV from the conduction-band bottom by a hydrogen-like model.", "The level (+1/0) is shallow: no deeper state of its electron was found by a search that began in PBEsol, and a hydrogen-like model with a calculated band mass of 0.35 free-electron masses binds it by roughly 0.048 eV.", "At a charge of +1, it has 4 Si at 2.18 Å, where C had 4 Si at 1.89 Å.", "At a charge of −1 the extra electrons spread widely from each of the search's usual starting structures that settled in PBEsol, whose conduction band lies too low. So four distorted starting structures were relaxed again at a k-point where that band lies 0.77 eV higher. None gave a settled structure with those electrons localised in the gap. A DX centre isn't ruled out.", "The levels on the other site are only for information, and are from r²SCAN's energies in the first supercell, counted from HSE06's valence-band top. On C1 it costs 0.02 eV more in mid-gap, and has (+1/0) shallow, about 0.048 eV from the conduction-band bottom by a hydrogen-like model.", "The supercell's shape and volume were held, and the strain around this As reaches its images, so the formation energies may be too high or too low.", "HSE06 often makes so wide a gap too narrow, by a few tenths of an eV or, in the widest, by over 2 eV, so levels may lie further from one edge or both than is given, and one just inside the true gap may be missed. The edges' error also passes into the formation energies of charged states, and of those with a shallow or localised carrier.", "The chemical potentials rest on energies at 0 K in r²SCAN, by our DFT code, of the elements, the host and any competing phases, each relaxed within its symmetry and searched for lower magnetic states in small cells. Those phases were picked from lists of known and predicted crystals by earlier calculations and learned potentials' estimates, so one may have been missed. Unmeasured cells that seem to be only the host with a little of the guest weren't counted.", "The formation energy depends only on the difference between the two chemical potentials, and other pairs may give the same.", "The potentials depend on a compound of which our lists have no measured structure. If it isn't really so stable, the defect would usually cost less.", "Only the nearest neighbours are listed, so longer bonds may be left out."], "on HSE06": ["Our DFT code then relaxed the perfect cell and two of the defect's structures in HSE06, on the same lattice. The perfect cell's atoms hardly moved. The valence-band top and the gap of 3.14 eV are HSE06's by our DFT code for the crystal's own cell, whose atoms were relaxed likewise, but on a k-mesh and with its symmetry kept. That hardly changed the gap.", "A carrier is widely spread in the hybrid. Such an electron's level is less sure.", "At each structure's end our DFT code searched for a lower electronic state, with the net spin free. The atoms were held in that search, so it can miss a state that is lower only once they have moved. For the states that count it found none more than 0.03 eV lower.", "With r²SCAN, VASP also relaxed the states that are stable or nearly so in a larger supercell, of 184 atoms whose images lie 13.0 Å apart, and corrected them likewise. That changed their energies by −0.04 eV at +1. HSE06 wasn't run in that cell, and its energies at those charges are given the same changes. Any other charge takes the change of the nearest one that was repeated.", "As the Fermi level rises through the gap, the defect's charge goes from +1 to 0. (+1/0) lies 2.96 eV above the valence-band top and 0.18 eV below the conduction-band bottom. No negative state was found to be stable in the gap.", "Counting from the valence-band top, the study from r²SCAN's energies, in the same gap, has (+1/0) shallow, about 0.048 eV from the conduction-band bottom by a hydrogen-like model.", "At a charge of +1, it has 4 Si at 2.20 Å, where C had 4 Si at 1.89 Å. At a charge of 0, with one unpaired electron, it has 4 Si at 2.20 Å, where C had 4 Si at 1.89 Å.", "The defect's own relaxation in HSE06 gained 0.02 eV at +1 and 0.00 eV at 0. At a charge of 0 a carrier has a wide orbital, which in so small a cell gains up to 0.13 eV too much by exchange with itself, so it may be bound that much less.", "The following capture's numbers are only for information, and aren't settled, since a carrier has a wide orbital, which so small a cell confines. At a charge of 0 the defect can capture a hole from the valence-band top, which frees 2.96 eV. The atoms then move, by 0.4 amu^½ Å in mass-weighted distance, and give 0.14 eV to phonons, so the emission peaks at 2.82 eV. Of that relaxation, 0.08 eV is the correction for the cell's size, mostly for the ions' polarisation beyond it. The motion and its forces are only those within the cell. They relax too little within the cell for the phonons' energy to be told from noise, but by a classical estimate the band is 0.20 eV wide at half its height at 300 K. As it came, that energy is 80 meV, for a Huang–Rhys factor of 1.8, which is only for information. The two states' parabolas cross 14.0 eV up, which is the classical barrier to capture without light. Any error in HSE06's gap passes into these energies.", "At a charge of −1 the extra electrons spread widely from each of the search's usual starting structures that settled in PBEsol, whose conduction band lies too low. So four distorted starting structures were relaxed again at a k-point where that band lies 0.77 eV higher. None gave a settled structure with those electrons localised in the gap. A DX centre isn't ruled out.", "The levels on the other site are only for information, and are from r²SCAN's energies in the first supercell, counted from HSE06's valence-band top. On C1 it costs 0.02 eV more in mid-gap, and has (+1/0) shallow, about 0.048 eV from the conduction-band bottom by a hydrogen-like model.", "HSE06 often makes so wide a gap too narrow, by a few tenths of an eV or, in the widest, by over 2 eV, so levels may lie further from one edge or both than is given, and one just inside the true gap may be missed.", "Only the nearest neighbours are listed, so longer bonds may be left out."], "on DD-RSH-CAM": ["Our DFT code then relaxed the perfect cell and two of the defect's structures in DD-RSH-CAM, on the same lattice. The perfect cell's atoms hardly moved. The valence-band top and the gap of 3.34 eV are DD-RSH-CAM's by our DFT code for the crystal's own cell, whose atoms were relaxed likewise, but on a k-mesh and with its symmetry kept. That hardly changed the gap. DD-RSH-CAM's share of exact exchange falls from 100% at short range to 15% at long range, which is the inverse of the crystal's electronic permittivity, and is half way between at 0.3 Å.", "At each structure's end our DFT code searched for a lower electronic state, with the net spin free. The atoms were held in that search, so it can miss a state that is lower only once they have moved. For the states that count it found none more than 0.03 eV lower.", "With r²SCAN, VASP also relaxed the states that are stable or nearly so in a larger supercell, of 184 atoms whose images lie 13.0 Å apart, and corrected them likewise. That changed their energies by −0.04 eV at +1. DD-RSH-CAM wasn't run in that cell, and its energies at those charges are given the same changes. Any other charge takes the change of the nearest one that was repeated.", "Its levels in DD-RSH-CAM aren't settled, since at a charge of 0 a carrier has a wide orbital, which in so small a cell gains up to 0.3 eV too much by exchange with itself.", "Counting from the valence-band top, the study from r²SCAN's energies, in HSE06's gap of 3.1 eV, has (+1/0) shallow, about 0.048 eV from the conduction-band bottom by a hydrogen-like model.", "These further numbers aren't settled. By DD-RSH-CAM's own states, at +1 and 0, (+1/0) lies 0.31 eV below the conduction-band bottom. The energy of so spread an electron depends on the cell. At its one k-point, the perfect crystal's lowest empty level lies 0.41 eV above the conduction-band bottom, and the electron gains up to 0.27 eV by exchange with itself."]}, "run_times": ["HSE06 single point, with a search for lower states, in our DFT code (96 atoms): 147 s on 8 vCPUs (AMD EPYC).", "HSE06 relaxation, with a search for lower states, in our DFT code (96 atoms): 65 s on 8 vCPUs (AMD EPYC).", "HSE06 band edges of the host in our DFT code, 2 runs (8 atoms): 6 to 9 s each on 16 vCPUs (AMD EPYC).", "HSE06 relaxation of the host's own cell in our DFT code (8 atoms): 11 s on 8 vCPUs (AMD EPYC).", "HSE06 relaxation, with a search for lower states, in our DFT code, 2 runs (96 atoms): 17 to 19 s each on one H200.", "DD-RSH-CAM single point, with a search for lower states, in our DFT code (96 atoms): 237 s on 8 vCPUs (AMD EPYC).", "DD-RSH-CAM relaxation, with a search for lower states, in our DFT code (96 atoms): 75 s on 8 vCPUs (AMD EPYC).", "DD-RSH-CAM band edges of the host in our DFT code, 2 runs (8 atoms): 7 to 9 s each on 16 vCPUs (AMD EPYC).", "DD-RSH-CAM relaxation of the host's own cell in our DFT code (8 atoms): 19 s on 8 vCPUs (AMD EPYC).", "DD-RSH-CAM relaxation, with a search for lower states, in our DFT code, 2 runs (96 atoms): 22 to 31 s each on one H200.", "HSE06 single point, with a search for lower states, in our DFT code (96 atoms): 13 s on one H200.", "HSE06 single point of a reference in our DFT code, 2 runs (2 to 4 atoms): 16 to 54 s each on 8 vCPUs (AMD EPYC).", "r²SCAN single point, with a search for lower states, in our DFT code, 2 runs (96 atoms): 39 to 44 s each on 8 vCPUs (AMD EPYC).", "r²SCAN single point of a reference in our DFT code, 2 runs (2 to 4 atoms): 4 to 5 s each on 8 vCPUs (AMD EPYC)."]}